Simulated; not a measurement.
{"property": "XPS core-level shifts at a defect", "host": "Hf₀.₅Zr₀.₅O₂ in hafnia's polar orthorhombic form, with Hf and Zr in alternate (001) planes", "formula": "HfZrO4", "space_group": "Pc", "defect": "Ga on a site of Hf next to La on a site of Hf", "symbol": "Ga_Hf–La_Hf(-2)", "charge": -2, "series": ["Core-level shifts of Ga in Hf₀.₅Zr₀.₅O₂ in hafnia's polar orthorhombic form, with Hf and Zr in alternate (001) planes", "Core-level shifts of the host's atoms around a guest on a site of Hf next to La on a site of Hf in Hf₀.₅Zr₀.₅O₂ in hafnia's polar orthorhombic form, with Hf and Zr in alternate (001) planes"], "method": "Every value is calculated by DFT, and not measured, in the plane-wave PAW program VASP 6.6.1. The cell has 144 sites, on a lattice from r²SCAN in our DFT code, with one mean-value k-point, a cutoff of 410 eV, a finer grid for the density than usual and the PAW files Ga_d_GW, Hf_sv_GW, La, O and Zr_sv. The start is the lowest state of this charge in an earlier search of many sites, shapes and spins, in r²SCAN and HSE06. Its relaxation is in the meta-GGA r²SCAN, as a closed shell. That state's bonds, charges and core levels are used to choose at most three atoms, within 5.5 Å of the defect. On that structure, r²SCAN, the screened hybrid HSE06 and the GGA PBEsol give each one's binding energy as the difference of two total energies (ΔSCF), without and with a whole core hole. Its electron leaves the cell, the valence electrons relax, and the atoms and the other core electrons are held. The hole has no spin, and there is no spin–orbit coupling. Such an energy holds a constant of the PAW file, so only its shift is given, from a reference in the same supercell. Our own code aligns each cell with the perfect one by its far atoms' core levels, and takes out the potential of a charged defect's images, as Kumagai and Oba's point charges (Phys. Rev. B 89, 195205) in the crystal's calculated static permittivity. Bader charges are from critic2, with the smooth valence density summed in the whole density's basins, so they can differ from all-electron ones. The warm-ups start from neutral atoms' density, which in a charged cell draws a harmless warning from VASP's mixer (BRMIX).", "definitions": "A positive shift is to a higher binding energy. It's that between two peaks of one sample, with one Fermi level, in the limit of few defects. A defect that moves the Fermi level also moves all the peaks together, which isn't counted. A charged defect's own potential is counted, with no screening by free carriers or by a nearby defect of the other sign. The initial-state part is from the Kohn–Sham core level in the ground state, and the screening part is the rest, which is negative where the electrons screen the hole better than at the reference. The final state is the one that an SCF with a closed shell reached, and there are no satellites, widths or intensities. Few atoms lie beside a dilute defect, so a shift doesn't show that its peak could be seen. A small v is a vacancy.", "lab_check": "This method missed its lab check, whose mark was a mean miss of 25%. On 36 shifts of a host's atom with one or two known bonds changed, r²SCAN's mean miss was 0.63 eV, or 56% of the measured shifts' mean size (59% in HSE06 and 52% in PBEsol). Of the 34 that were measured at 0.3 eV or more, it gave 33 the right sign and 1 almost no shift, but it gave the smaller shift of Si–H in silicon the wrong sign. All are lines of O, C, Si, Ge or As, so no metal's line was checked, and none was measured at a lone defect in a bulk crystal. They are of the same bond at a surface, at an interface or in a film, where its strain, screening and charge differ. Our shift was too large in 13 of the 14 where our defect was charged (mostly O–H), and too small in 15 of the 22 where it was neutral. On 6 shifts between two forms of a guest, mostly in heavily doped or implanted samples, r²SCAN's mean miss was 2.55 eV (89%), with every sign right. Most of that miss is from two shifts in SiO₂ between forms of opposite charge, which it made about 2.5 times too large.", "known_error": "In our tests in r²SCAN, a cell about twice as large moved 35 shifts at 16 charged defects by a mean 0.02 eV (1.5% of their mean size) and at most 0.08, and 12 shifts at 6 neutral ones by a mean 0.04 eV (6%) and at most 0.15, at a deep defect in silicon. A cutoff of 600 eV with harder PAW files for the light elements moved 20 shifts by a mean 0.01 eV (0.7%). Like atoms' core levels in the perfect cells differ by up to 0.04 eV, and mostly by under 0.01, so a shift of under 0.1 eV means little. Searching 61 defects again, with three times the random moves, found a lower state at 7 of their 183 stable charges (4%).", "notes": ["La's own line isn't given, as charge that falls into its 4f shell splits that line."], "lines": [{"line": "Ga 2p", "atom": "Ga1", "which": "the defect's own Ga", "neighbours_in_r²SCAN": "5 O at 1.91 to 2.29 Å", "Bader_charge_in_r²SCAN_e": 1.96, "against": "the line of Ga_Hf(-1) in the same crystal", "shift_eV": {"r²SCAN": -0.07, "HSE06": -0.08, "PBEsol": -0.06}, "agreement_between_methods": "The three methods agree that it's within 0.1 eV of zero. They span 0.02 eV.", "parts_in_r²SCAN_eV": {"initial_state": -0.05, "screening": -0.02}, "alignment_and_images_included_in_r²SCAN_eV": -0.04, "reference_sites_in_r²SCAN": [{"neighbours": "6 O at 1.95 to 2.25 Å", "Bader_charge_e": 1.98}]}, {"line": "O 1s", "atom": "O3", "which": "the O whose bonds the defect changes most, or one of several such, which is on or near a site of its own, 1.9 Å from the nearest part of the defect", "neighbours_in_r²SCAN": "1 Ga at 1.91 Å, 1 Zr at 2.04 Å and 1 La at 2.30 Å", "Bader_charge_in_r²SCAN_e": -1.31, "against": "the line of O on the same kind of site in the perfect crystal", "shift_eV": {"r²SCAN": -0.51, "HSE06": -0.53, "PBEsol": -0.46}, "shift_from_the_mean_line_of_all_its_sites_eV": {"r²SCAN": -0.73, "HSE06": -0.77, "PBEsol": -0.69}, "agreement_between_methods": "The three methods agree on the sign. They span 0.07 eV, or 14% of their mean size.", "parts_in_r²SCAN_eV": {"initial_state": -0.41, "screening": -0.1}, "alignment_and_images_included_in_r²SCAN_eV": -0.25, "reference_sites_in_r²SCAN": [{"share": 0.25, "neighbours": "2 Hf at 2.12 to 2.24 Å and 2 Zr at 2.15 to 2.26 Å", "Bader_charge_e": -1.34, "shift_from_the_mean_eV": 0.21}, {"share": 0.25, "neighbours": "2 Hf at 2.13 to 2.25 Å and 2 Zr at 2.13 to 2.26 Å", "Bader_charge_e": -1.35, "shift_from_the_mean_eV": 0.23}, {"is_this_atom's": true, "share": 0.25, "neighbours": "2 Hf at 2.04 to 2.13 Å and 1 Zr at 2.17 Å", "Bader_charge_e": -1.33, "shift_from_the_mean_eV": -0.22}, {"share": 0.25, "neighbours": "2 Zr at 2.04 to 2.16 Å and 1 Hf at 2.13 Å", "Bader_charge_e": -1.32, "shift_from_the_mean_eV": -0.22}]}, {"line": "O 1s", "atom": "O15", "which": "of the O at and around the defect, the one with the largest initial-state shift, which is on or near a site of its own, 2.9 Å from the nearest part of the defect", "neighbours_in_r²SCAN": "2 Zr at 2.02 to 2.21 Å and 1 Hf at 2.06 Å", "Bader_charge_in_r²SCAN_e": -1.3, "against": "the line of O on the same kind of site in the perfect crystal", "shift_eV": {"r²SCAN": -1.09, "HSE06": -1.14, "PBEsol": -1.06}, "shift_from_the_mean_line_of_all_its_sites_eV": {"r²SCAN": -0.86, "HSE06": -0.89, "PBEsol": -0.83}, "agreement_between_methods": "The three methods agree on the sign. They span 0.08 eV, or 7% of their mean size.", "parts_in_r²SCAN_eV": {"initial_state": -1.02, "screening": -0.07}, "alignment_and_images_included_in_r²SCAN_eV": -0.24, "reference_sites_in_r²SCAN": [{"share": 0.25, "neighbours": "2 Hf at 2.12 to 2.24 Å and 2 Zr at 2.15 to 2.26 Å", "Bader_charge_e": -1.34, "shift_from_the_mean_eV": 0.21}, {"is_this_atom's": true, "share": 0.25, "neighbours": "2 Hf at 2.13 to 2.25 Å and 2 Zr at 2.13 to 2.26 Å", "Bader_charge_e": -1.35, "shift_from_the_mean_eV": 0.23}, {"share": 0.25, "neighbours": "2 Hf at 2.04 to 2.13 Å and 1 Zr at 2.17 Å", "Bader_charge_e": -1.33, "shift_from_the_mean_eV": -0.22}, {"share": 0.25, "neighbours": "2 Zr at 2.04 to 2.16 Å and 1 Hf at 2.13 Å", "Bader_charge_e": -1.32, "shift_from_the_mean_eV": -0.22}]}], "structure_in_r²SCAN": {"shape": "One Ga lies 0.31 Å from a 7-fold site of Hf, with 5 O at 1.91 to 2.29 Å. One La lies on a 7-fold site of Hf, with 8 O at 2.30 to 3.00 Å. Those two atoms are 3.49 Å apart.", "largest_force_eV_per_Å": 0.02, "triplet_above_the_closed_shell_at_this_structure_and_k_point_eV": 4.5, "nearest_and_most_shifted_atoms": {"columns": "atom, x, y and z (Å from the defect's middle), Bader charge (e), and initial-state shift (eV; Ga 2p, Hf 4f, O 1s and Zr 3d) from its own site in the perfect crystal, or for one of the defect's own atoms from its reference", "rows": ["Ga1 -1.288 1.171 0.109 +1.96 -0.05", "La2 1.288 -1.171 -0.109 +2.14 –", "O3 0.286 0.745 -0.886 -1.31 -0.41", "O4 -2.109 -0.329 -0.765 -1.33 -0.19", "O5 -2.558 2.266 1.080 -1.32 -0.06", "O6 -0.614 0.280 1.698 -1.35 -0.07", "O7 0.014 2.752 1.125 -1.34 -0.45", "O8 -0.079 -2.450 1.250 -1.34 -0.41", "O9 3.296 -0.244 -0.904 -1.32 -0.49", "O10 2.016 -0.287 1.978 -1.31 -0.45", "O11 -0.288 -2.447 -1.442 -1.34 -0.33", "O12 2.577 -2.795 -1.446 -1.35 -0.54", "O13 2.722 -2.747 1.213 -1.34 -0.45", "O14 -2.816 2.434 -1.433 -1.32 -0.46", "O15 0.058 3.121 -1.562 -1.30 -1.02", "O16 -3.315 -0.367 1.737 -1.33 -0.18", "Hf17 1.421 3.706 -0.139 +2.65 -0.46", "Zr18 -1.540 3.715 -2.642 +2.67 -0.52"]}, "references": {"Ga_Hf(-1)": "One Ga lies on a 7-fold site of Hf, with 6 O at 1.95 to 2.25 Å."}, "primitive_cell_Å": ["0.0000 5.0511 0.0000", "-0.0077 0.0000 5.0781", "5.2654 0.0000 -0.0080"], "supercell_matrix": [[-2, 1, -1], [1, -2, -1], [-1, -2, 1]], "nearest_image_Å": 12.5}, "run_times": ["r²SCAN relaxation in VASP, with core levels and a triplet's single point, 2 runs (144 atoms): 773 to 1,658 s each on 16 vCPUs (AMD EPYC).", "r²SCAN relaxation of the perfect cell in VASP, with core levels (144 atoms): 273 s on 16 vCPUs (Intel Xeon).", "r²SCAN single point in VASP, and its Bader charges in critic2, 3 runs (144 atoms): 282 to 523 s each on 16 vCPUs (AMD EPYC, Intel Xeon).", "r²SCAN single points without a core hole and with each, in VASP, from a semilocal warm-up, 3 runs (144 atoms): 418 to 1,351 s each on 16 vCPUs (AMD EPYC).", "HSE06 single point without a core hole, in VASP, from a semilocal warm-up, 3 runs (144 atoms): 1,394 to 2,103 s each on 16 vCPUs (AMD EPYC, Intel Xeon).", "HSE06 single point with a core hole, in VASP, from a semilocal warm-up, 8 runs (144 atoms): 1,378 to 4,290 s each on 16 vCPUs (AMD EPYC, Intel Xeon).", "PBEsol single points without a core hole and with each, in VASP, from a semilocal warm-up, 3 runs (144 atoms): 339 to 722 s each on 16 vCPUs (AMD EPYC).", "PBEsol single point without a core hole, in VASP, from a semilocal warm-up (144 atoms): 182 s on 16 vCPUs (AMD EPYC)."]}